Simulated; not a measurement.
{"series": "Ions by the loss of OH from Pd(OH)X, in the gas", "what_changes": "the ligand X", "about": "These values are gathered from the members' own records, and the series may have further members that aren't given here. A pair of members is compared in the methods that have both. The methods disagree on it if two put it in opposite orders, each by more than any stated margin, and it's otherwise too close to tell if one is within that margin. Signs are counted likewise. A percentage is null where the mean size is within the margin. Agreement between methods doesn't show that they're right.", "quantities": [{"quantity": "the threshold at 0 K of dissociative attachment, with the electron on what is lost, in eV", "methods_and_checks": ["A threshold is the least energy that an electron has to bring for the parts at rest, with no barrier or resonance calculated, and a negative one means that the step gives out energy. Single points in PySCF, in a triple-zeta basis with diffuse functions (quadruple zeta for CCSD(T)), on ωB97X-D3(BJ) structures, with a shared spin–orbit shift and, unless the value is vertical, zero-point energy. A member may never have been made. Each ion has the lowest form that any start reached. Other isomers weren't searched for, and may lie lower. Thresholds of attachment aren't checked against measurements."], "members": [{"member": "e⁻ + PdCp(OH) → PdCp + OH⁻ (X = Cp)", "note": "The methods disagree on the spin of PdCp(OH): the singlet is lower in B2GP-PLYP-D3(BJ), by up to 0.06 eV. The relaxed PdCp(OH) is taken as the triplet in every method. PdCp keeps 1 imaginary mode, of up to 122i cm⁻¹, which pushing the atoms that way didn't remove.", "ωB97M-V": 0.81, "PBE0-D3(BJ)": 1.12, "r²SCAN-D4": 1.45, "B2GP-PLYP-D3(BJ)": 0.96, "CCSD(T)": 1.01}, {"member": "e⁻ + Pd(allyl)(OH) → Pd(allyl) + OH⁻ (X = allyl, allyl)", "ωB97M-V": 1.52, "PBE0-D3(BJ)": 1.72, "r²SCAN-D4": 1.97, "B2GP-PLYP-D3(BJ)": 1.78, "CCSD(T)": 1.84}, {"member": "e⁻ + Pd(OH)2 → Pd(OH) + OH⁻ (X = OH, hydroxo)", "ωB97M-V": 0.62, "PBE0-D3(BJ)": 0.94, "r²SCAN-D4": 1.26, "B2GP-PLYP-D3(BJ)": 0.69, "CCSD(T)": 0.72}, {"member": "e⁻ + Pd(OH)(hfac) → Pd(hfac) + OH⁻ (X = hfac, hexafluoroacetylacetonato)", "ωB97M-V": 0.53, "PBE0-D3(BJ)": 0.71, "r²SCAN-D4": 0.98, "B2GP-PLYP-D3(BJ)": 0.57}, {"member": "e⁻ + Pd(OH)(Me-amd) → Pd(Me-amd) + OH⁻ (X = Me-amd, N,N'-dimethylacetamidinato)", "ωB97M-V": 1.14, "PBE0-D3(BJ)": 1.33, "r²SCAN-D4": 1.57, "B2GP-PLYP-D3(BJ)": 1.31}, {"member": "e⁻ + Pd(OH)(dmap) → Pd(dmap) + OH⁻ (X = dmap, 1-dimethylamino-2-propoxo)", "ωB97M-V": 1.14, "PBE0-D3(BJ)": 1.28, "r²SCAN-D4": 1.48, "B2GP-PLYP-D3(BJ)": 1.22}], "agreement": {"margin": 0.05, "all methods": {"on_each_member's_sign": {"agree": 6, "disagree": 0}, "on_each_pair's_order": {"agree": 13, "disagree": 0, "too_close_to_tell": 2}}, "PBE0-D3(BJ) against ωB97M-V": {"on_each_member's_sign": {"agree": 6, "disagree": 0}, "on_each_pair's_order": {"agree": 14, "disagree": 0, "too_close_to_tell": 1}, "mean_difference": 0.223, "mean_absolute_difference_as_percent_of_the_mean_size": 23.3, "mean_absolute_difference_in_changes_between_members_as_percent_of_their_mean_size": 19.0}, "r²SCAN-D4 against ωB97M-V": {"on_each_member's_sign": {"agree": 6, "disagree": 0}, "on_each_pair's_order": {"agree": 13, "disagree": 0, "too_close_to_tell": 2}, "mean_difference": 0.492, "mean_absolute_difference_as_percent_of_the_mean_size": 51.2, "mean_absolute_difference_in_changes_between_members_as_percent_of_their_mean_size": 31.1}, "B2GP-PLYP-D3(BJ) against ωB97M-V": {"on_each_member's_sign": {"agree": 6, "disagree": 0}, "on_each_pair's_order": {"agree": 14, "disagree": 0, "too_close_to_tell": 1}, "mean_difference": 0.128, "mean_absolute_difference_as_percent_of_the_mean_size": 13.4, "mean_absolute_difference_in_changes_between_members_as_percent_of_their_mean_size": 21.5}, "CCSD(T) against ωB97M-V": {"on_each_member's_sign": {"agree": 3, "disagree": 0}, "on_each_pair's_order": {"agree": 3, "disagree": 0}, "mean_difference": 0.207, "mean_absolute_difference_as_percent_of_the_mean_size": 21.0, "mean_absolute_difference_in_changes_between_members_as_percent_of_their_mean_size": 24.4}}}, {"quantity": "the threshold at 0 K of dissociative ionisation, in eV", "methods_and_checks": ["A threshold is the least energy that an electron has to bring for the parts at rest, with no barrier or resonance calculated, and a negative one means that the step gives out energy. Single points in PySCF, in a triple-zeta basis with diffuse functions (quadruple zeta for CCSD(T)), on ωB97X-D3(BJ) structures, with a shared spin–orbit shift and, unless the value is vertical, zero-point energy. A member may never have been made. Each ion has the lowest form that any start reached. Other isomers weren't searched for, and may lie lower. The check that follows covers only the members that are marked as within it. On 16 measured thresholds of dissociative ionisation (of halomethanes, three hydrides and three carbonyls), ωB97M-V is off by a mean of 0.25 eV (2.1%), which passes the limit of 3% that was set beforehand, as do its trends."], "members": [{"member": "e⁻ + PdCp(OH) → PdCp⁺ + OH + 2 e⁻ (X = Cp)", "note": "The methods disagree on the spin of PdCp(OH): the singlet is lower in B2GP-PLYP-D3(BJ), by up to 0.06 eV. The relaxed PdCp(OH) is taken as the triplet in every method.", "ωB97M-V": 9.49, "PBE0-D3(BJ)": 9.53, "r²SCAN-D4": 9.77, "B2GP-PLYP-D3(BJ)": 9.46, "CCSD(T)": 9.72}, {"member": "e⁻ + Pd(allyl)(OH) → Pd(allyl)⁺ + OH + 2 e⁻ (X = allyl, allyl)", "ωB97M-V": 9.56, "PBE0-D3(BJ)": 9.65, "r²SCAN-D4": 9.94, "B2GP-PLYP-D3(BJ)": 9.74, "CCSD(T)": 9.86}, {"member": "e⁻ + Pd(OH)2 → Pd(OH)⁺ + OH + 2 e⁻ (X = OH, hydroxo)", "ωB97M-V": 11.28, "PBE0-D3(BJ)": 11.37, "r²SCAN-D4": 11.62, "B2GP-PLYP-D3(BJ)": 11.6, "CCSD(T)": 11.51}, {"member": "e⁻ + Pd(OH)(hfac) → Pd(hfac)⁺ + OH + 2 e⁻ (X = hfac, hexafluoroacetylacetonato)", "ωB97M-V": 11.13, "PBE0-D3(BJ)": 10.98, "r²SCAN-D4": 11.0, "B2GP-PLYP-D3(BJ)": 11.13}, {"member": "e⁻ + Pd(OH)(Me-amd) → Pd(Me-amd)⁺ + OH + 2 e⁻ (X = Me-amd, N,N'-dimethylacetamidinato)", "ωB97M-V": 9.5, "PBE0-D3(BJ)": 9.47, "r²SCAN-D4": 9.6, "B2GP-PLYP-D3(BJ)": 9.43}, {"member": "e⁻ + Pd(OH)(dmap) → Pd(dmap)⁺ + OH + 2 e⁻ (X = dmap, 1-dimethylamino-2-propoxo)", "ωB97M-V": 9.68, "PBE0-D3(BJ)": 9.55, "r²SCAN-D4": 9.64, "B2GP-PLYP-D3(BJ)": 9.55}], "agreement": {"margin": 0.05, "all methods": {"on_each_member's_sign": {"agree": 6, "disagree": 0}, "on_each_pair's_order": {"agree": 11, "disagree": 2, "too_close_to_tell": 2}}, "PBE0-D3(BJ) against ωB97M-V": {"on_each_member's_sign": {"agree": 6, "disagree": 0}, "on_each_pair's_order": {"agree": 12, "disagree": 1, "too_close_to_tell": 2}, "mean_difference": -0.015, "mean_absolute_difference_as_percent_of_the_mean_size": 0.9, "mean_absolute_difference_in_changes_between_members_as_percent_of_their_mean_size": 13.8}, "r²SCAN-D4 against ωB97M-V": {"on_each_member's_sign": {"agree": 6, "disagree": 0}, "on_each_pair's_order": {"agree": 11, "disagree": 2, "too_close_to_tell": 2}, "mean_difference": 0.155, "mean_absolute_difference_as_percent_of_the_mean_size": 2.1, "mean_absolute_difference_in_changes_between_members_as_percent_of_their_mean_size": 27.7}, "B2GP-PLYP-D3(BJ) against ωB97M-V": {"on_each_member's_sign": {"agree": 6, "disagree": 0}, "on_each_pair's_order": {"agree": 13, "disagree": 1, "too_close_to_tell": 1}, "mean_difference": 0.045, "mean_absolute_difference_as_percent_of_the_mean_size": 1.2, "mean_absolute_difference_in_changes_between_members_as_percent_of_their_mean_size": 21.7}, "CCSD(T) against ωB97M-V": {"on_each_member's_sign": {"agree": 3, "disagree": 0}, "on_each_pair's_order": {"agree": 3, "disagree": 0}, "mean_difference": 0.253, "mean_absolute_difference_as_percent_of_the_mean_size": 2.5, "mean_absolute_difference_in_changes_between_members_as_percent_of_their_mean_size": 3.9}}}, {"quantity": "the threshold at 0 K of dissociative attachment, with the electron on what remains, in eV", "methods_and_checks": ["A threshold is the least energy that an electron has to bring for the parts at rest, with no barrier or resonance calculated, and a negative one means that the step gives out energy. Single points in PySCF, in a triple-zeta basis with diffuse functions (quadruple zeta for CCSD(T)), on ωB97X-D3(BJ) structures, with a shared spin–orbit shift and, unless the value is vertical, zero-point energy. A member may never have been made. Each ion has the lowest form that any start reached. Other isomers weren't searched for, and may lie lower. Thresholds of attachment aren't checked against measurements."], "members": [{"member": "e⁻ + PdCp(OH) → PdCp⁻ (rearranged) + OH (X = Cp)", "note": "PdCp⁻ has 2 stretched or broken Pd–C bonds (3.37 Å). So this value isn't comparable with an intact ion's. The methods disagree on the spin of PdCp(OH): the singlet is lower in B2GP-PLYP-D3(BJ), by up to 0.06 eV. The relaxed PdCp(OH) is taken as the triplet in every method.", "ωB97M-V": 1.3, "PBE0-D3(BJ)": 1.41, "r²SCAN-D4": 1.7, "B2GP-PLYP-D3(BJ)": 1.18, "CCSD(T)": 1.41}, {"member": "e⁻ + Pd(allyl)(OH) → Pd(allyl)⁻ (rearranged) + OH (X = allyl, allyl)", "note": "Pd(allyl)⁻ has 1 stretched or broken Pd–C bond (3.87 Å). So this value isn't comparable with an intact ion's.", "ωB97M-V": 2.43, "PBE0-D3(BJ)": 2.39, "r²SCAN-D4": 2.6, "B2GP-PLYP-D3(BJ)": 2.46, "CCSD(T)": 2.53}, {"member": "e⁻ + Pd(OH)2 → Pd(OH)⁻ + OH (X = OH, hydroxo)", "ωB97M-V": 1.14, "PBE0-D3(BJ)": 1.29, "r²SCAN-D4": 1.44, "B2GP-PLYP-D3(BJ)": 0.89, "CCSD(T)": 1.0}, {"member": "e⁻ + Pd(OH)(hfac) → Pd(hfac)⁻ + OH (X = hfac, hexafluoroacetylacetonato)", "ωB97M-V": 0.44, "PBE0-D3(BJ)": 0.58, "r²SCAN-D4": 0.89, "B2GP-PLYP-D3(BJ)": 0.37}, {"member": "e⁻ + Pd(OH)(Me-amd) → Pd(Me-amd)⁻ (rearranged) + OH (X = Me-amd, N,N'-dimethylacetamidinato)", "note": "Pd(Me-amd)⁻ has 1 stretched or broken Pd–N bond (4.31 Å). So this value isn't comparable with an intact ion's.", "ωB97M-V": 1.64, "PBE0-D3(BJ)": 1.76, "r²SCAN-D4": 1.95, "B2GP-PLYP-D3(BJ)": 1.62}, {"member": "e⁻ + Pd(OH)(dmap) → Pd(dmap)⁻ (rearranged) + OH (X = dmap, 1-dimethylamino-2-propoxo)", "note": "Pd(dmap)⁻ has 1 stretched or broken Pd–N bond (5.04 Å). So this value isn't comparable with an intact ion's.", "ωB97M-V": 2.08, "PBE0-D3(BJ)": 2.14, "r²SCAN-D4": 2.35, "B2GP-PLYP-D3(BJ)": 2.05}], "agreement": {"margin": 0.05, "all methods": {"on_each_member's_sign": {"agree": 6, "disagree": 0}, "on_each_pair's_order": {"agree": 15, "disagree": 0}}, "PBE0-D3(BJ) against ωB97M-V": {"on_each_member's_sign": {"agree": 6, "disagree": 0}, "on_each_pair's_order": {"agree": 15, "disagree": 0}, "mean_difference": 0.09, "mean_absolute_difference_as_percent_of_the_mean_size": 6.9, "mean_absolute_difference_in_changes_between_members_as_percent_of_their_mean_size": 9.2}, "r²SCAN-D4 against ωB97M-V": {"on_each_member's_sign": {"agree": 6, "disagree": 0}, "on_each_pair's_order": {"agree": 15, "disagree": 0}, "mean_difference": 0.317, "mean_absolute_difference_as_percent_of_the_mean_size": 21.0, "mean_absolute_difference_in_changes_between_members_as_percent_of_their_mean_size": 13.7}, "B2GP-PLYP-D3(BJ) against ωB97M-V": {"on_each_member's_sign": {"agree": 6, "disagree": 0}, "on_each_pair's_order": {"agree": 15, "disagree": 0}, "mean_difference": -0.0767, "mean_absolute_difference_as_percent_of_the_mean_size": 5.8, "mean_absolute_difference_in_changes_between_members_as_percent_of_their_mean_size": 13.3}, "CCSD(T) against ωB97M-V": {"on_each_member's_sign": {"agree": 3, "disagree": 0}, "on_each_pair's_order": {"agree": 3, "disagree": 0}, "mean_difference": 0.0233, "mean_absolute_difference_as_percent_of_the_mean_size": 7.2, "mean_absolute_difference_in_changes_between_members_as_percent_of_their_mean_size": 19.4}}}]}